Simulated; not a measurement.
{"formula": "VO2", "space_group": "Pnma", "property": "magnetic ordering temperature, exchange couplings and magnons", "method": {"name": "r²SCAN+U (U = 1 eV on V) fit to collinear orders' energies, with a classical Monte Carlo", "program": "The DFT code and UppASD 6.0.2", "known_error": "On oxides and fluorides with a U it was mostly too low, and came within a quarter of the measured ordering temperature for 7 of 9 in our first test but only 1 of 11 in a second, where it gave 0.1 to 2 times the measured one, and it was far too high for a ferromagnetic iodide."}, "notes": ["The couplings are from the energies of collinear orders, with the relaxed crystal held. 20 runs were made, in cells of up to 24 atoms. The k-meshes have 80 to 168 points.", "The Curie–Weiss temperature is much rougher than an ordering temperature, and can have the wrong sign where couplings compete.", "A coupling's neighbours are the number of such pairs that an atom of its first site has, on average.", "With the same couplings, quantum spins S would have mean-field and Curie–Weiss temperatures (S + 1)/S times as large as these classical ones.", "With a U the couplings and magnons may still be too strong. Classical spins order too low, which can hide that in the temperature.", "The remaining notes are on the crystal's structure and ground state.", "A real form can lie above another if it is made at high pressure or temperature. DFT can also misrank two forms, as r²SCAN puts rutile above anatase, and hcp Co above bcc.", "r²SCAN+U can choose the wrong magnetic order, or give one to a crystal that really has none.", "A U can give moments to a compound with one d electron that really has none, as it does the metal SrVO₃, and VO₂, whose ions really pair."], "caution": "Some of these results are doubtful; see the notes after them.", "structure": {"cell": {"a": 9.178, "b": 3.014, "c": 4.659}, "sites": [["V", "4c", 0.1357, 0.25, 0.0287], ["O", "4c", 0.2747, 0.25, 0.714], ["O", "4c", 0.4623, 0.25, 0.3032]], "relaxed_in": "r²SCAN+U (U = 1 eV on V)", "starting_structure": "a calculated one from the Alexandria database"}, "values": {"curie_temperature_K": 98, "mean_field_temperature_K": 134, "curie_weiss_temperature_K": 134, "model_keeps_the_order": true, "magnon_bandwidth_meV": 104, "spin_wave_stiffness_meV_Å2": 117, "exchange_stiffness_pJ_per_m": 1.5, "mean_spins_with_what_they_induce_μB": {"V": 1.0}, "chief_couplings": [{"pair": "V–V", "distance_Å": 2.92, "neighbours": 2, "J_meV": 4.04}, {"pair": "V–V", "distance_Å": 3.01, "neighbours": 2, "J_meV": 5.8}, {"pair": "V–V", "distance_Å": 3.48, "neighbours": 4, "J_meV": 3.58}, {"pair": "V–V", "distance_Å": 5.03, "neighbours": 2, "J_meV": -0.12}, {"pair": "V–V", "distance_Å": 5.27, "neighbours": 2, "J_meV": 0.12}, {"pair": "V–V", "distance_Å": 5.27, "neighbours": 2, "J_meV": 0.04}, {"pair": "V–V", "distance_Å": 5.55, "neighbours": 4, "J_meV": 0.07}, {"pair": "V–V", "distance_Å": 5.87, "neighbours": 4, "J_meV": 0.07}]}, "measured": ["Measured on V2O4 (rutile, P42/mnm): Curie-Weiss temperature -720 K (magnetic susceptibility)."], "ground_state": {"method": "r²SCAN+U", "program": "dft", "energy_above_hull_meV_per_atom": 55, "magnetic_order": "ferromagnetic"}, "notes_on_the_results": {"notes": ["They are fitted to E = −Σ J e·e over pairs of unit vectors, so a positive J favours parallel spins. There are 11 couplings, out to 6.9 Å, which take in those of longer bonds. Of the couplings, 3 are too small to tell from none, and taken as none. The fit has no separate term for 5 bonds within that reach, the shortest at 5.17 Å, so their couplings are either missing or taken in by others. The model lacks a coupling between spins two steps apart along a row of neighbours, at 6.0 Å, which no order in a merely doubled cell can show. The fit misses the energies by 0.03 meV per spin, where those energies span 23 meV per spin.", "All of one atom's couplings add up to: V +34.6 meV.", "In the model this order is stable against every small turn, so no spiral, canting or other order lies lower. But the coupling that the model lacks, two steps along a row, can turn such an order into a spiral, and usually lowers the ordering temperature. So a spiral isn't ruled out for the crystal.", "The magnons are from linear spin-wave theory without anisotropy. Their stiffness is the geometric mean of three principal values that run from 87 to 160 meV Å².", "The remaining notes are on the crystal's structure and ground state.", "The crystal lies 55 meV per atom above another structure of this formula, one from our own calculations in space group P2_1/c.", "Another structure of this formula, a measured one (COD 3000344) in space group P2_1/c, lies 46 meV per atom below the crystal."]}, "run_times": {"this_property": ["r²SCAN+U single point, 4 runs (12 atoms, 168 k-points, spin-polarised): 17 to 28 s each on 4 vCPUs (AMD EPYC), summing to 92 s.", "r²SCAN+U single point, 16 runs (24 atoms, spin-polarised): from 11 s (80 k-points) to 23 s (96 k-points) on 16 vCPUs, summing to 3.9 min.", "UppASD, classical Heisenberg Monte Carlo temperature scan with the model's ground state and spin waves (4 spins and 44 couplings per cell, supercells of some thousands of spins): 18 s on 16 vCPUs (Intel Xeon).", "Together these used 74 vCPU-minutes."]}}